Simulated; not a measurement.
{"formula": "La2CoPt3Ge4", "space_group": "P-4m2", "property": "relaxed structure and formation energy", "method": {"name": "r²SCAN", "program": "dft", "known_error": "On magnetic metals in our tests, it missed measured formation enthalpies by 0.08 eV per atom and volumes by 2% on average. Its competing phases and elements may have used any of our builds. Put on one zero, their energies agreed within 0.13 meV per atom in nine of ten, but about one magnetic run in fifty ended in another state."}, "notes": ["A learned potential took the relaxation's first steps, and DFT finished it. No distortion of lower symmetry was looked for, except any that an order of spins or orbitals brings, so the crystal may be unstable against one.", "The values with spin–orbit coupling rest on a further run, with no atom moved and the spins started along c. All the others leave it out.", "The hull is built from a list of measured and predicted phases of these elements, in the same method. Most of those were relaxed by a learned potential and then loosely by DFT, which in a few left the potential's cell as it was.", "In our tests the cohesive energies of 22 transition metals missed by 0.4 eV per atom on average, and a compound carries its elements' errors in proportion.", "The states at the Fermi level are averaged over about 0.1 eV.", "A label such as Pt1 counts that element's sites, in the structure's order.", "The formation energy is relative to double hcp La, ferromagnetic fcc Co (lower in r²SCAN than its usual form), fcc Pt and diamond Ge.", "Our list of phases has no other structure of this formula, so none was compared.", "r²SCAN puts the magnetic metals Cr, Fe and Co too low in energy beside many of their compounds, so one that has been made can seem unstable, most of all where that element is among its competing phases. In our tests, the formation energies of CoSb, Co₂P, Zr₂Co, HfCo₂, FeGe, FeSi and Cr₃Si lay about 0.1 to 0.2 eV per atom above measured ones, but those of Pt's alloys with Cr or Fe (CrPt₃, FePt, FePt₃ and Fe₃Pt) lay about as far below.", "r²SCAN can give a metal moments that are too large, or that the real one lacks, and can choose the wrong order."], "values": {"formation_energy_eV_per_atom": -0.925, "energy_above_hull_meV_per_atom": 1, "cohesive_energy_eV_per_atom": 5.44, "band_gap_eV": 0.0, "states_at_fermi_level_per_eV_per_atom": 0.45, "unenhanced_sommerfeld_coefficient_mJ_per_K2_per_mol_of_atoms": 1.05, "density_g_per_cm3": 10.56, "volume_Å3_per_atom": 19.07, "magnetic_order": "antiferromagnetic", "kind_of_order_is_decided_in_this_method": true, "net_moment_μB_per_formula_unit": 0.0, "formation_energy_with_spin_orbit_eV_per_atom": -0.917, "band_gap_with_spin_orbit_eV": 0.0, "states_at_fermi_level_with_spin_orbit_per_eV_per_atom": 0.44, "dimensions_of_bonding": 3, "is_polar": false, "nearest_neighbours_Å": {"Co–Ge": 2.51, "Pt–Ge": 2.51, "La–Co": 3.32}, "neighbours": {"La": "2 Co at 3.32 Å, 6 Pt (2 at 3.32 and 4 at 3.33 Å) and 8 Ge (4 at 3.32 and 4 at 3.33 Å) [1 more Ge at 3.76 Å]", "Co": "4 Ge at 2.51 Å, 4 Pt at 3.07 Å and 4 La at 3.32 Å", "Pt1": "4 Ge at 2.51 Å, 4 Co at 3.07 Å and 4 La at 3.32 Å", "Pt2": "5 Ge (4 at 2.51 and 1 at 2.53 Å) and 4 La at 3.33 Å", "Ge1 and Ge2": "4 Pt at 2.51 Å, 4 Ge at 3.07 Å and 4 La at 3.33 Å", "Ge3": "2 Co at 2.51 Å, 3 Pt (2 at 2.51 and 1 at 2.53 Å) and 4 La at 3.32 Å [1 more La at 3.76 Å]"}, "shortest_distances_of_other_pairs_Å": {"Pt–Pt": 3.97}, "lowest_mixture_of_other_formulas": [{"formula": "LaPt2Ge2", "space_group": "P2_1/c", "share_of_atoms": 0.5, "formation_energy_eV_per_atom": -1.045, "structure_is_from": "the Materials Project"}, {"formula": "LaPtGe2", "space_group": "Cmcm", "share_of_atoms": 0.4, "formation_energy_eV_per_atom": -1.011, "structure_is_by_analogy": true}, {"formula": "Co", "share_of_atoms": 0.1}], "energy_above_that_mixture_meV_per_atom": 1}, "structure": {"cell": {"a": 4.348, "c": 10.085}, "sites": [["La", "2g", 0, 0.5, 0.2494], ["Co", "1a", 0, 0, 0], ["Pt", "1b", 0.5, 0.5, 0], ["Pt", "2g", 0, 0.5, 0.6249], ["Ge", "1c", 0.5, 0.5, 0.5], ["Ge", "1d", 0, 0, 0.5], ["Ge", "2g", 0, 0.5, 0.8761]], "relaxed_in": "r²SCAN", "before_relaxation": {"source": "a calculated one from the Alexandria database", "space_group": "P-4m2", "cell": {"a": 4.342, "c": 10.226}, "sites": [["La", "2g", 0, 0.5, 0.2486], ["Co", "1a", 0, 0, 0], ["Pt", "1b", 0.5, 0.5, 0], ["Pt", "2g", 0, 0.5, 0.6304], ["Ge", "1c", 0.5, 0.5, 0.5], ["Ge", "1d", 0, 0, 0.5], ["Ge", "2g", 0, 0.5, 0.8767]]}}, "run_times": {"relaxation_and_ground_state": ["The learned potential PET-OMat, first guess at the structure, which DFT may not use (10 atoms): 7 s on 4 vCPUs (Intel Xeon).", "r²SCAN single point, 6 runs (10 atoms): from 21 s (192 k-points, light settings) to 44 s (256 k-points, spin-polarised, light settings) on 4 vCPUs (Intel Xeon), summing to 3.4 min.", "r²SCAN single point, 8 runs (spin-polarised): from 18 s (20 atoms, 96 k-points, light settings) to 58 s (40 atoms, 49 k-points, light settings) on 16 vCPUs (Intel Xeon), summing to 4.5 min.", "r²SCAN relaxation, 2 runs (spin-polarised): 17 s (10 atoms, 196 k-points, 5 steps) and 34 s (20 atoms, 100 k-points, 4 steps) on 16 vCPUs.", "r²SCAN single point with band energies (20 atoms, 256 k-points, bands at 72 k-points, spin-polarised): 73 s on 16 vCPUs (Intel Xeon).", "r²SCAN single point with density of states (20 atoms, 75 k-points, 600-point k-mesh for the density of states, spin-polarised): 40 s on 16 vCPUs (Intel Xeon).", "r²SCAN+SOC single point with density of states (20 atoms, 75 k-points, 600-point k-mesh for the density of states): 2.7 min on 16 vCPUs (Intel Xeon).", "Together these used 2.9 vCPU-hours."]}}